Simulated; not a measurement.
{"formula": "Ba2Pt5Ag5", "space_group": "Pmmm", "property": "orbital make-up of the electronic states", "method": {"name": "r²SCAN, with Löwdin's projections of the states", "program": "our DFT code", "known_error": "In our tests on 61 crystals, our DFT code and VASP agreed within 0.05 eV on a centre and 1 point on a share nine times in ten, but another choice of orbitals often changes a share by 10 to 60% of itself, and typically moves a centre by 0.1 eV, or by 0.3 for an early metal's d and 0.7 for a metal's p."}, "notes": ["Our DFT code projects the states on free atoms' orbitals, made orthogonal by Löwdin's method, and our own script averages over energy, so counts and shares are approximate.", "A shell's centre is the mean energy of the middle 80% of its filled states, over all its element's atoms, and its marks are the means around their 10% and 90% points. Its count includes its share of the bonds, so a formally empty shell has one too.", "Energies are from the Fermi level, and states are counted down to −12 eV, or −17 for Ba 5p. A shell may have gaps between its marks, so its centre is a mean and needn't be a level. Weight in a distant band can pull a mark far out, and the centre too.", "Densities of states are of both spins, and are converged to about 5%, except beside narrow peaks and in dips. Those at the Fermi level are averaged over about 0.1 eV, so beside a steep edge they take in its tail.", "The rest of the states lies in shells that aren't named, such as most elements' outer s, or in no orbital, as between the atoms. Most metals' empty p shells aren't projected on, so their neighbours' counts and shares take in part of that weight.", "The empty d shell of Ba is projected on for the shares, and not for the counts.", "The d shell of Ba is wide enough to take in part of the neighbours' states, so its weight at the Fermi level can be too high.", "These states are calculated without spin–orbit coupling, which would split Ba 5p and Pt 5d."], "structure": {"cell": {"a": 4.495, "b": 5.619, "c": 9.754}, "sites": [["Ba", "1a", 0, 0, 0], ["Ba", "1g", 0, 0.5, 0.5], ["Pt", "1d", 0.5, 0, 0.5], ["Pt", "4v", 0.5, 0.251, 0.2548], ["Ag", "1f", 0.5, 0.5, 0], ["Ag", "2q", 0, 0, 0.3329], ["Ag", "2r", 0, 0.5, 0.1725]], "relaxed_in": "r²SCAN", "starting_structure": "a calculated one from the Alexandria database"}, "values": {"filled_shells": {"Ba 5p": {"electrons_per_atom": 6.0, "centre_eV": -13.44, "lower_mark_eV": -13.6, "upper_mark_eV": -12.5}, "Pt 5d": {"electrons_per_atom": 9.2, "centre_eV": -2.52, "lower_mark_eV": -4.9, "upper_mark_eV": -1.0}, "Ag 4d": {"electrons_per_atom": 9.8, "centre_eV": -4.81, "lower_mark_eV": -5.8, "upper_mark_eV": -2.9}}, "states_at_the_fermi_level_per_eV_per_atom": 0.3, "mean_states_per_eV_per_atom_in_ranges_from_the_fermi_level": {"−1.5 to 0 eV": 0.73, "−0.3 to 0 eV": 0.34, "0 to 0.3 eV": 0.29, "0 to 1.5 eV": 0.32}, "shares_at_the_fermi_level_percent": {"Pt 5d": 53, "Ba 5d": 7, "Ag 4d": 5, "the rest": 34}, "states_at_the_fermi_level_per_eV_per_atom_of_its_element": {"Ba 5d": 0.13, "Pt 5d": 0.38, "Ag 4d": 0.036}}, "ground_state": {"method": "r²SCAN", "program": "our DFT code", "energy_above_hull_meV_per_atom": 28, "magnetic_order": "none"}, "notes_on_the_results": {"notes": ["Within 1.5 eV of the Fermi level the density of states, per eV and atom and averaged over about 0.1 eV, is highest (1.37) at the lower end of that range. Within 1.5 eV of the Fermi level it is lowest (0.28) at +0.55 eV."]}, "run_times": {"this_property": ["Our DFT code, r²SCAN single point with density of states, 2 runs (12 atoms, 224 k-points, 1,260-point k-mesh for the density of states): 32 to 47 s each on 16 vCPUs (AMD EPYC).", "Of these, the runs added for the analysis of the shells (methods run: r²SCAN) used 8.5 vCPU-minutes.", "Of these, the runs added for the analysis of the Fermi level (methods run: r²SCAN) used 13 vCPU-minutes.", "A calculation may also rest on runs that weren't added for it."]}}